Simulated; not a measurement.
{"formula": "RbRhF4", "space_group": "C2/c", "property": "band gap", "method": {"name": "HSE06, without phonons or spin–orbit coupling, but for the values that name the coupling", "program": "dft", "known_error": "In our tests on 13 compounds of Ru, Rh or Os without moments, to which it gave under 2.3 eV, HSE06's gap was always wider than the measured one, by 0.35 eV on average."}, "notes": ["If this gap lies between the filled and the empty d levels of Rh, excitations within that shell can absorb light far below it.", "Coordinates of k are in the reciprocal axes of the conventional cell."], "structure": {"cell": {"a": 13.975, "b": 5.249, "c": 5.223, "beta": 109.83}, "sites": [["Rb", "4e", 0, 0.2315, 0.25], ["Rh", "4c", 0.25, 0.25, 0], ["F", "8f", 0.103, 0.3108, 0.8365], ["F", "8f", 0.2158, 0.0797, 0.2986]], "relaxed_in": "r²SCAN", "starting_structure": "a calculated one from the Alexandria database"}, "values": {"band_gap_eV": 3.01, "gap_type": "indirect", "valence_top_at": "zone-boundary point k = (0.5, 0.5, −0.5)", "conduction_bottom_at": "zone-boundary point k = (1, 0, 0)", "least_direct_gap_eV": 3.04, "least_direct_gap_at": "Γ", "band_gap_with_spin_orbit_eV": 2.97}, "ground_state": {"method": "r²SCAN", "program": "dft", "energy_above_hull_meV_per_atom": 1, "band_gap_eV": 1.27, "magnetic_order": "none"}, "notes_on_the_results": {"notes": ["The gap with spin–orbit coupling is HSE06's, less the 0.04 eV that the coupling takes from the gap in r²SCAN on this structure."]}, "run_times": {"this_property": ["HSE06 single point with band energies (12 atoms, 75 k-points, bands at 6 k-points): 38 s on 16 vCPUs (Intel Xeon).", "r²SCAN+SOC single point with band energies (12 atoms, 60 k-points, with a search for the band edges over many further k-points): 9 s on 16 vCPUs (AMD EPYC).", "Together these used 13 vCPU-minutes.", "Of these, the runs added for a study of the band edges with spin–orbit coupling (methods run: r²SCAN+SOC) used 2.4 vCPU-minutes.", "A calculation may also rest on runs that weren't added for it."]}}